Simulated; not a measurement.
{"property": "adsorption energy", "adsorbate": "SiH3(NMe2)", "adsorbate_name": "(dimethylamino)silane", "adsorbate_formula": "C2H9NSi", "surface": "TiN(111), with a full layer of O in the places of the next N, and H on one O in three", "series": ["Adsorption of the dimethylaminosilanes on TiN(111), with a full layer of O in the places of the next N, and H on one O in three, changing the number of amino groups", "Adsorption of the monoaminosilanes on TiN(111), with a full layer of O in the places of the next N, and H on one O in three, changing the amino group", "Adsorption of SiH3(NMe2) on the metals, nitrides and oxides that meet in selective deposition, changing the surface", "Adsorption of SiH3(NMe2) on TiN(111), changing how the surface is ended"], "definition": "The energy of the slab with one adsorbate, less those of the relaxed clean slab and the free adsorbate, so that a negative one means binding. It has no zero-point, thermal or spin–orbit term.", "method": "Plane-wave PAW DFT, with a dipole correction and Gaussian smearing of 0.2 eV, extrapolated to none. r²SCAN+rVV10 relaxed the slabs at a cutoff of 570 eV with a shifted 2×2 mesh, and their energies are single points with a shifted 3×3 mesh. rev-vdW-DF2 and vdW-DF2 each relaxed the lowest structure and its references again, with no search of its own (so a looser form may be lower in it) and with the slab scaled to its own lattice, at 510 eV (570 for vdW-DF2). The free adsorbate is in a box, at Γ with 0.01 eV of smearing, relaxed from a conformer that the learned potential OrbMol chose. The DFT code's cutoffs are the middle of a smooth edge, and its single points have its search for lower electronic states. The slab's runs have no spin.", "slab": "The slab was cut from the bulk crystal, with 7 atomic layers, of which 4 are Ti. The lowest 3 are held at the bulk's places. A held layer of O covers its back. Its cell has 48 Ti, 36 N, 24 O and 4 H, and one adsorbate on one side, which is 1.08 per nm².", "search": "The learned potential PET-MAD with D3 and another learned potential proposed poses from 240 starts and 48 further moves. DFT took a few steps in 10 trials, and went on to relax 4. The search was for the whole molecule, and didn't look for its reactions, whose products may lie much lower. Starts were put in contact, so a barrier may lie between the gas and a structure here.", "known_errors": "This sort of face wasn't checked against measurements. On others r²SCAN+rVV10 mostly bound small adsorbates too strongly, with mean errors of 23% for atoms, radicals and CO on bare metals, 31% for other molecules there and 41% on bare conducting compounds. Against the RPA on its own structures, on Cu, Ru, Mo and TiN, r²SCAN+rVV10 bound molecules more strongly by 0.42 eV on average (44%, in 38 cases), and atoms and radicals by 0.45 eV (12%, in 17). rev-vdW-DF2 did so by 21% and 13%. In 70 random cases, two searches that were at least as thorough as this one differed by over 0.05 eV in five (by up to 1.2 eV, or about 50%), and in a sixth only one of them found a minimum with the molecule whole. So a lower structure is missed in a few per cent or more. In 25 cases, 1.3 to 2 times the area moved the energy by 0.02 eV on average (1%), and 0.19 at most. On ten metallic faces two more held layers moved CO's and O's energies by 0.06 eV on average (2%), and by 0.13 at most.", "notes": ["The full, ordered layer is an idealised ending."], "adsorption_energy_eV": {"r²SCAN+rVV10": -0.94, "rev-vdW-DF2": -0.9, "vdW-DF2": -0.81}, "agreement": "The 3 functionals agree on the sign. They span 0.13 eV, or 14% of r²SCAN+rVV10's value.", "log10_of_the_desorption_rate_per_s": {"about": "Only an estimate, which takes the binding energy for the barrier. Its prefactor of 1e16 per second is assumed, and could be off by two or three powers of ten. Each 0.1 eV of error in the energy is about another, and r²SCAN+rVV10 mostly binds too strongly, so the true rate is probably higher, and may lie outside the range. A reaction may come first.", "150 °C": {"r²SCAN+rVV10": 5, "range_over_the_functionals": [5, 6]}, "300 °C": {"r²SCAN+rVV10": 8, "range_over_the_functionals": [8, 9]}}, "in_r²SCAN+rVV10": {"geometry": {"about": "A bond here is a distance within 0.4 Å of the sum of two covalent radii, or 0.3 Å with H.", "binding": "No atom of it is within bonding distance of the surface. It accepts 1 hydrogen bond.", "hydrogen_bonds_ang": [{"surface O–H···N": 1.49}], "height_of_its_lowest_N_over_the_outermost_O_ang": 2.53, "its_most_changed_bonds_free_and_adsorbed_ang": {"Si–N": [[1.717, 1.762]], "C–N": [[1.45, 1.472], [1.45, 1.472]]}, "largest_move_in_the_slab_but_for_H_ang": {"O": 0.05}, "shortest_distance_to_its_periodic_images_ang": 5.63}, "parts_of_the_energy_eV": {"straining_the_slab": 0.24, "straining_the_adsorbate": 0.08, "between_its_periodic_images_without_the_slab": 0.0, "joining_the_two_in_those_shapes": -1.26}, "rVV10's_term_within_the_whole_eV": -0.38, "bader_charges_e": {"net_on_the_adsorbate's_atoms": 0.12, "at_its_closest_bonds_before_and_after": {"surface H (which had bonds to 1 O)": [0.61, 0.61], "adsorbate N (which had bonds to 2 C and 1 Si)": [-1.54, -1.48]}}, "dipole_of_the_free_adsorbate_debye": 1.03, "work_function_clean_and_covered_eV": [3.53, 3.01], "other_relaxed_structures": [{"binding": "No atom of it is within bonding distance of the surface, and it has no ordinary hydrogen bond.", "energy_from_the_same_zero_eV": -0.45}], "structure": {"about": "In Å, from the slab's nearest atom, with z along the outward normal.", "cell_ang": [[10.347, 0.0, 0.0], [-5.174, 8.961, 0.0], [0.0, 0.0, 31.0]], "adsorbate": ["Si -0.02 -1.89 1.96", "H 1.22 -2.53 1.48", "H -1.26 -2.51 1.45", "H -0.04 -1.95 3.45", "C -1.22 0.56 1.84", "N -0.01 -0.19 1.48", "C 1.22 0.54 1.85", "H -1.21 1.52 1.33", "H -1.29 0.72 2.92", "H -2.10 0.01 1.49", "H 1.22 1.51 1.35", "H 1.30 0.68 2.93", "H 2.09 -0.02 1.48"], "nearest_atoms_of_the_slab": ["H 0.00 0.00 0.00", "O 0.01 0.22 -1.03", "H -2.57 -4.23 -0.02", "H 2.59 -4.24 -0.02", "O -2.58 1.72 -1.09", "O 2.60 1.73 -1.09", "O 0.01 -2.74 -1.09", "O 2.59 -1.26 -1.09", "O -2.57 -1.25 -1.08", "O 0.01 3.22 -1.08", "O -2.58 -4.24 -0.98", "O 2.60 -4.24 -0.98", "H -5.17 0.23 -0.02", "Ti 0.90 1.78 -2.09", "Ti -1.67 -2.68 -2.11", "Ti -1.77 0.24 -2.11", "Ti 0.91 -1.31 -2.13", "Ti 3.38 0.24 -2.12", "Ti -1.67 3.15 -2.12"]}}, "as_the_other_functionals_relaxed_it": {"rev-vdW-DF2": {"lattice_longer_by_percent": 0.1, "distance_from_its_C_to_H_ang": 2.31}, "vdW-DF2": {"lattice_longer_by_percent": 2.5, "distance_from_its_C_to_H_ang": 2.45}}, "orbital_levels_from_the_vacuum_eV": {"about": "An empty level within 1.2 eV of the vacuum is left out.", "r²SCAN+rVV10": {"free_adsorbate": {"highest_filled": -5.36}}}, "runs_below": "They are those on the slab with its adsorbate, and any that ran out of memory. The references' had like inputs, and are left out with their warnings. The first steps were stopped after six on purpose, which the DFT code can call a failure.", "run_times": ["relaxations with a learned potential, and not DFT (125 atoms): 38 s on one shared H100.", "search for poses with the learned potential PET-MAD-S 1.6.0 and D3 (125 atoms): 1,304 s on 16 vCPUs (AMD EPYC).", "r²SCAN+rVV10 first steps from several poses in the DFT code, 3 runs (125 atoms): 401 to 786 s each on 8 vCPUs (AMD EPYC).", "r²SCAN+rVV10 relaxation, 4 runs (125 atoms): 113 to 899 s each on 8 vCPUs (AMD EPYC).", "run in the DFT code that needed more memory, 2 runs: 444 to 908 s each on 8 vCPUs (AMD EPYC).", "r²SCAN+rVV10 single point (125 atoms): 445 s on 16 vCPUs (AMD EPYC).", "r²SCAN+rVV10 single point (125 atoms): 624 s on 8 vCPUs (AMD EPYC).", "rev-vdW-DF2 relaxation (125 atoms): 1,170 s on 8 vCPUs (Intel Xeon).", "rev-vdW-DF2 single point (125 atoms): 108 s on 8 vCPUs (AMD EPYC).", "vdW-DF2 relaxation (125 atoms): 1,654 s on 8 vCPUs (Intel Xeon).", "vdW-DF2 single point (125 atoms): 95 s on 16 vCPUs (AMD EPYC)."]}